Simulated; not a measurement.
{"subject": "Segregation of Ru to the coincidence interface of Ir(111) with N-terminated wurtzite AlN(000-1)", "series": ["Guests at the coincidence interface of Ir(111) with N-terminated wurtzite AlN(000-1), in which the guest changes", "Ru at the interfaces of Ir (fcc), in which the other material or the faces that meet changes"], "method": "Plane-wave PAW r²SCAN, at a cutoff of 570 eV, with no spin–orbit coupling, zero-point energy or entropy. The periodic cell has 141 sites and one guest for every 0.77 nm² of the interface, 9.4 Å from its images. Its size is fixed, and its second interface, whose atoms are held, is 13.2 Å away across the Ir. The learned potential PET-MAD proposed forms at the interface from 18 starts. r²SCAN relaxed 5 of those forms, mostly the likeliest to be lowest. The perfect crystal, in a cell of 108 sites, was searched likewise. The starts had the guest both on sites and in holes, and an atom that it replaces goes to the perfect crystal. A guest beside a vacancy wasn't tried, and a large one may lie lower there. Nor was it tried on the sites of the AlN or inside that, where it may lie lower. Relaxations ran to 0.015 eV/Å, looser than the program's default, on 6 k-points with a Gaussian smearing of 0.25 eV. Each energy is a single point on 31 k-points, at a smearing of 0.15 eV, with a search for lower electronic states, extrapolated to no smearing. In those the program solves a few k-points and interpolates to the rest, which isn't its default, and the search's trials take a coarser mesh. The other cells' meshes are about as dense. The other methods are such single points on r²SCAN's lowest structures, scaled to their own volume of Ir: PBEsol (480 eV, lengths × 0.9959) and RPBE (480 eV, lengths × 1.011). Neighbours are an element's atoms up to 1.25 times as far as its nearest. A segregation energy is a form's energy less that of the guest's lowest form in the perfect crystal, so a negative one means that the interface binds it. Whether the guest would dissolve or precipitate isn't tested.", "known_errors": "In our tests on 6 cases at interfaces, twice the area moved the lowest segregation energy by 0.04 eV on average (8% of the mean size, and at most 0.11 eV), and the change in the work of separation by 0.07 eV on average (8% of the mean size, and at most 0.18 eV). Harder searches on other potentials found a form over 0.05 eV lower, in the bulk or at the interface, in none of 20 random cases, and on the faces in 4 of 20. None of those tests had a compound wire or SiO2. ", "lab_check": "Too few measurements could be compared to pass or fail our segregation energies at interfaces. Against the only one, a loosely measured enthalpy at Al's interface with Al₂O₃, r²SCAN bound the guest too weakly, by 57% of the measured size.", "clean_interface": {"method": "r²SCAN", "surface_cells_of_wire_and_partner": [4, 3], "angle_between_their_shortest_lattice_vectors_deg": 30.0, "wire_strain_percent": 0, "partner_principal_strains_percent": [1.0, 1.0], "wire_thickness_A": 13.2, "partner_thickness_A": 10.2, "wire_atoms_in_a_full_layer": 12, "wire_atoms_added_at_the_interface": -3, "wires_outer_layers": [{"atoms": 9, "spacing_from_the_partners_first_layer_A": 2.0}], "pairs_across_the_interface": {"Ir-Al": {"shortest_A": 3.0, "within_3.14_A": {"pairs_per_nm2": 23.4, "mean_A": 3.01}}, "Ir-N": {"shortest_A": 2.09, "within_2.54_A": {"pairs_per_nm2": 11.7, "mean_A": 2.09}}}, "work_of_separation_J_m2": 4.18, "parted_face": "The faces keep the interface's own arrangement or number of atoms, so they aren't both perfect.", "work_of_adhesion_against_a_perfect_face_J_m2": 3.05, "work_of_parting_one_layer_within_the_wire_J_m2": 5.05, "found_by": "learned potentials' searches over translations and the number of the wire's atoms, with the lowest forms relaxed in r²SCAN. The orientation and termination were chosen, and the interface was kept sharp."}, "in_the_perfect_crystal": [{"form": "in place of Ir", "r²SCAN": {"site_without_the_guest": {"neighbours": "12 Ir at a mean 2.72 Å", "Voronoi_volume_A3": 14.2}, "guest_to_neighbours_A": {"Ir": [2.71, 2.71, 2.71, 2.71, 2.71, 2.71, 2.71, 2.71, 2.71, 2.71, 2.71, 2.71]}, "guest_Voronoi_volume_A3": 14.0, "largest_move_of_the_host_A": 0.01, "guest_Bader_charge_e": 0.38, "guest_Hirshfeld_moment_muB": 0.0}, "PBEsol": {"guest_Hirshfeld_moment_muB": 0.0}, "RPBE": {"guest_Hirshfeld_moment_muB": 0.0}}], "at_the_interface": [{"form": "in place of Ir, 3.1 Å from the plane (the tightest site)", "such_places_per_nm2": 3.91, "r²SCAN": {"site_without_the_guest": {"neighbours": "12 Ir at a mean 2.71 Å", "Voronoi_volume_A3": 14.0}, "guest_to_neighbours_A": {"Ir": [2.62, 2.62, 2.62, 2.67, 2.67, 2.67, 2.74, 2.74, 2.74, 2.75, 2.75, 2.75]}, "guest_Voronoi_volume_A3": 13.8, "largest_move_of_the_host_A": 0.02, "guest_Bader_charge_e": 0.39, "guest_Hirshfeld_moment_muB": 0.0, "segregation_energy_eV": 0.05}, "PBEsol": {"guest_Hirshfeld_moment_muB": 0.0}, "RPBE": {"guest_Hirshfeld_moment_muB": 0.0}}, {"form": "in place of Ir, 3.1 Å from the plane", "such_places_per_nm2": 11.72, "r²SCAN": {"site_without_the_guest": {"neighbours": "11 Ir at a mean 2.71 Å", "Voronoi_volume_A3": 15.0}, "guest_to_neighbours_A": {"Ir": [2.53, 2.68, 2.69, 2.69, 2.69, 2.7, 2.72, 2.72, 2.73, 2.74, 2.79]}, "guest_Voronoi_volume_A3": 14.8, "largest_move_of_the_host_A": 0.03, "guest_Bader_charge_e": 0.39, "guest_Hirshfeld_moment_muB": 0.0, "segregation_energy_eV": 0.14}}, {"form": "in place of Ir, 1.0 Å from the plane (the roomiest site)", "such_places_per_nm2": 11.72, "r²SCAN": {"site_without_the_guest": {"neighbours": "1 N at a mean 2.09 Å and 7 Ir at a mean 2.71 Å", "Voronoi_volume_A3": 15.9}, "guest_to_neighbours_A": {"N": [2.09], "Ir": [2.51, 2.63, 2.73, 2.74, 2.76, 2.77, 2.78]}, "guest_Voronoi_volume_A3": 15.8, "largest_move_of_the_host_A": 0.03, "guest_Bader_charge_e": 0.53, "guest_Hirshfeld_moment_muB": 0.8, "segregation_energy_eV": 0.3}}, {"form": "interstitial, 1.1 Å from the plane", "such_places_per_nm2": 3.91, "r²SCAN": {"nearest_site_of_the_clean_cell_A": 2.46, "guest_to_neighbours_A": {"Ir": [2.57, 2.57, 2.57, 2.58, 2.58, 2.58, 2.92, 2.92, 2.92], "Al": [2.69], "N": [2.83, 2.83, 2.83]}, "guest_Voronoi_volume_A3": 13.9, "largest_move_of_the_host_A": 0.13, "guest_Bader_charge_e": 0.43, "guest_Hirshfeld_moment_muB": 0.0, "segregation_energy_eV": 0.34}}, {"form": "on a site of Ir, whose atom it has pushed into a hole, 1.0 Å from the plane", "such_places_per_nm2": 11.72, "r²SCAN": {"site_without_the_guest": {"neighbours": "1 N at a mean 2.09 Å and 7 Ir at a mean 2.71 Å", "Voronoi_volume_A3": 15.9}, "guest_to_neighbours_A": {"N": [2.19], "Ir": [2.55, 2.59, 2.64, 2.66, 2.68, 2.7, 2.76, 2.77], "Al": [3.01, 3.04, 3.69, 3.75]}, "guest_Voronoi_volume_A3": 14.2, "largest_move_of_the_host_but_for_the_pushed_atom_A": 0.12, "guest_Bader_charge_e": 0.46, "guest_Hirshfeld_moment_muB": 0.0, "segregation_energy_eV": 0.7}}], "lowest_form": {"segregation_energy_eV": {"r²SCAN": 0.05, "PBEsol": 0.04, "RPBE": 0.04}, "agreement": "In r²SCAN, PBEsol and RPBE the value is within 0.05 eV of zero."}, "cohesion": {"method": "The cell is parted between its two materials by 13 Å of vacuum, with a dipole correction, and relaxed. The change in the work of separation is the guest's energy on the faces less that in its lowest form at the interface (Rice and Wang's measure), so a positive one strengthens it and a negative one embrittles it. This is ideal brittle parting, with no plasticity, and it matters only as far as the guest gathers there. r²SCAN relaxed 6 of the potential's forms on the faces. Some places that would also draw an added Ir atom out of the perfect crystal aren't counted for an added guest. The two materials stay joined at the cell's second interface.", "lab_check": "This sort missed its lab check, of the sign of a guest's effect on adhesion. With the guest in the lowest form that counted on either face, r²SCAN (in some cases r²SCAN+rVV10) had the right sign in 12 of 13 cases where it lowers a measured adhesion, and in 6 of 11 where it raises one (3 of 11 before we found values on oxides' faces unsound, and stopped counting them). With the guest kept on the wire's face those were 9 of 13 and 9 of 11. Most of the measurements are loose, and a bare face can be far more reactive than a real one.", "doubts": ["Some of these results are doubtful; see the notes after them."], "with_the_guest_on_the_face_of_the_wire": {"form": "in place of Ir, 2.1 Å beneath the outermost plane of the face of Ir", "r²SCAN": {"site_without_the_guest": {"neighbours": "12 Ir at a mean 2.70 Å", "Voronoi_volume_A3": 13.9}, "guest_to_neighbours_A": {"Ir": [2.61, 2.61, 2.64, 2.7, 2.7, 2.7, 2.7, 2.7, 2.71, 2.71, 2.71, 2.71]}, "guest_Voronoi_volume_A3": 13.7, "largest_move_of_the_host_A": 0.03, "guest_Bader_charge_e": 0.42, "guest_Hirshfeld_moment_muB": 0.0, "change_in_work_function_eV": -0.04, "segregation_energy_eV": -0.01}, "PBEsol": {"guest_Hirshfeld_moment_muB": 0.0}, "RPBE": {"guest_Hirshfeld_moment_muB": 0.0}, "change_in_work_of_separation_eV_per_guest": {"r²SCAN": -0.06, "PBEsol": -0.04, "RPBE": -0.05}, "at_this_coverage": {"r²SCAN": {"J_m2": -0.01, "percent_of_the_clean_work": -0.3}}, "agreement": "In r²SCAN it lowers the work of separation of the interface. In PBEsol and RPBE the value is within 0.05 eV of zero. They span 0.02 eV, or 33% of the largest."}, "with_the_guest_on_the_face_of_the_other_material": {"form": "added, 1.1 Å beyond the outermost plane of the face of AlN", "r²SCAN": {"guest_to_neighbours_A": {"N": [1.86, 2.02, 2.02]}, "largest_move_of_the_host_A": 0.32, "guest_Bader_charge_e": 1.06, "guest_Hirshfeld_moment_muB": 1.24, "change_in_work_function_eV": -0.5, "segregation_energy_eV": 0.89}, "PBEsol": {"guest_Hirshfeld_moment_muB": 1.18}, "RPBE": {"guest_Hirshfeld_moment_muB": 1.17}, "change_in_work_of_separation_eV_per_guest": {"r²SCAN": 0.84, "PBEsol": 0.36, "RPBE": 0.51}, "at_this_coverage": {"r²SCAN": {"J_m2": 0.18, "percent_of_the_clean_work": 4.2}}, "agreement": "The methods agree on the sign. In r²SCAN, PBEsol and RPBE it raises the work of this parting, which isn't the easiest. They span 0.48 eV, or 57% of the largest."}, "notes_on_the_results": {"doubts": ["In r²SCAN, PBEsol and RPBE, on the faces, the cell without the guest is magnetic, and the guest can change its moments.", "So its faces are metastable, and the value of a guest that disturbs them is unsure by up to about 1.0 eV."]}}, "structure": {"about": "The lowest form at the interface, relaxed in r²SCAN, in Å, from the guest outwards. The interface is normal to z.", "cell": [[8.156, 4.709, 0.0], [-8.156, 4.709, 0.0], [0.0, 0.0, 23.453]], "atoms": "Ru 0.00 0.00 0.00; Ir 0.25 1.57 2.08; Ir 1.24 -1.01 2.09; Ir -1.49 -0.57 2.09; Ir -1.35 2.31 -0.04; Ir 2.67 0.01 -0.04; Ir -1.33 -2.32 -0.04; Ir 1.38 2.36 -0.05; Ir -2.74 0.01 -0.05; Ir 1.36 -2.38 -0.05; Ir 1.36 0.78 -2.26; Ir -1.36 0.78 -2.26; Ir 0.00 -1.57 -2.26; Ir 0.00 3.14 -2.26; Ir 2.72 -1.57 -2.26; Ir -2.72 -1.57 -2.26; N 0.87 1.56 4.08; N 0.91 -1.54 4.08; N -1.79 -0.03 4.08; Ir -1.49 3.70 2.09; Ir 3.95 -0.56 2.09; Ir -2.46 -3.14 2.09; Al 0.00 0.00 4.66; Ir 4.08 2.32 -0.04; Ir 4.10 -2.34 -0.05; Ir 2.72 3.14 -2.27; Ir -4.08 0.78 -2.27; Ir 1.36 -3.92 -2.27; Ir 4.08 0.79 -2.27; Ir -0.02 1.57 -4.47; Ir 1.37 -0.78 -4.47; Ir -1.36 -0.80 -4.48; Ir -4.21 -1.01 2.09; Ir -5.44 0.00 -0.01; Ir 5.44 0.00 -0.02; N 3.64 -0.03 4.09; N -1.80 3.17 4.09; N -1.85 -3.14 4.09; Ir 2.72 1.57 -4.51; Ir -2.72 1.57 -4.51; Ir 0.00 -3.14 -4.51; Al 2.72 1.57 4.54; Al 0.00 -3.14 4.54; Al -2.72 1.57 4.54; Al 0.00 3.14 4.63; Al 2.72 -1.57 4.63; Al -2.72 -1.57 4.63; Ir -5.18 1.57 2.09; Ir 2.70 -3.13 -4.48; Ir 5.44 -1.57 -2.27; Ir 1.36 3.91 -4.48; Ir -4.07 -0.78 -4.48; Ir 4.08 -0.80 -4.48; N -4.52 -1.54 4.09; N -4.57 1.56 4.09; N 0.00 0.00 6.55; Ir 0.00 0.00 -6.69; Al 5.44 0.00 4.66; Al -5.44 0.00 4.66; N 2.72 1.57 6.47; N -2.72 1.57 6.47; N 0.00 -3.14 6.47; Ir 5.42 1.58 -4.48; Ir 6.80 0.78 -2.27; Ir 1.35 2.35 -6.70; Ir 1.36 -2.34 -6.70; Ir -2.71 -0.01 -6.70; Ir 2.73 -0.01 -6.70; Ir -1.36 2.37 -6.70; Ir -1.37 -2.36 -6.70; N 2.72 -1.57 6.53; N 0.00 3.14 6.53; N -2.72 -1.57 6.53; Ir -6.93 -0.56 2.09; Al 0.91 1.57 7.10; Al 0.91 -1.58 7.10; Al -1.82 0.00 7.10; Al 3.61 0.00 7.10; Al -1.81 3.13 7.10; Al -1.81 -3.13 7.10; Ir 8.13 0.02 -0.04; Ir 6.81 -0.78 -4.48; Ir 0.01 4.70 -6.70; Ir -4.08 -2.34 -6.70; Ir -4.09 2.34 -6.70; N -7.23 -0.03 4.09; N 5.44 0.00 6.55; N -5.44 0.00 6.55; Al -4.53 1.58 7.10; Al -4.53 -1.58 7.10; Ir 5.43 0.00 -6.69; Ir -5.44 0.00 -6.69; Ir 1.35 0.80 -8.90; Ir -1.37 0.77 -8.90; Ir 0.02 -1.57 -8.90; N 0.91 1.58 9.00; N 0.91 -1.58 9.00; N -1.82 0.00 9.00; Ir 0.00 3.14 -8.92; Ir 2.72 -1.57 -8.92; Ir -2.72 -1.57 -8.92; Al 0.00 0.00 9.56; N 3.61 0.00 9.00; N -1.81 3.13 9.00; N -1.81 -3.13 9.00; Ir 4.07 0.77 -8.90; Ir -2.70 3.14 -8.90; Ir -1.37 -3.91 -8.90; Ir -4.09 0.80 -8.90; Al 2.72 1.57 9.57; Al -2.72 1.57 9.57; Al 0.00 -3.14 9.57; Al 0.00 3.14 9.59; Al 2.72 -1.57 9.59; Al -2.72 -1.57 9.59; Al -7.26 0.00 7.10; N -4.53 -1.58 9.00; N -4.53 1.58 9.00; Ir -5.42 -1.57 -8.90; Al 5.44 0.00 9.56; Al -5.44 0.00 9.56; Ir -6.80 0.77 -8.90; N 0.00 0.00 11.45; Al 0.92 1.54 -11.36; Al 0.87 -1.57 -11.36; Al -1.80 0.03 -11.36; N -7.26 0.00 9.00; N 2.72 1.57 11.45; N -2.72 1.57 11.45; N 0.00 -3.14 11.45; Al 3.64 0.03 -11.36; Al -1.85 3.14 -11.36; Al -1.80 -3.17 -11.36; N 0.00 3.14 11.54; N 2.72 -1.57 11.54; N -2.72 -1.57 11.54; Al -4.52 1.54 -11.36; Al -4.57 -1.57 -11.36; N 5.44 0.00 11.45; N -5.44 0.00 11.45; Al -7.23 0.03 -11.36"}, "run_times": ["relaxations with the learned potential PET-MAD, which propose the guest's sites, 3 runs (108 to 141 atoms): 188 to 257 s each on 16 vCPUs (AMD EPYC).", "r²SCAN relaxation, 11 runs (108 to 142 atoms): 135 to 808 s each on 8 vCPUs (AMD EPYC, Intel Xeon).", "r²SCAN single point, with a search for lower electronic states, in the DFT code, 6 runs (108 to 142 atoms): 302 to 1,478 s each on 16 vCPUs (AMD EPYC, Intel Xeon).", "r²SCAN single point, with a search for lower electronic states, in the DFT code, 2 runs (108 to 141 atoms): 52 to 128 s each on one H200.", "PBEsol stresses of the perfect crystal, for its lattice, in the DFT code (1 atoms): 5 s on 16 vCPUs (AMD EPYC).", "PBEsol single point, with a search for lower electronic states, in the DFT code, 2 runs (108 to 141 atoms): 148 to 329 s each on 16 vCPUs (Intel Xeon).", "PBEsol single point, with a search for lower electronic states, in the DFT code, 2 runs (108 to 141 atoms): 21 to 81 s each on one H200.", "RPBE stresses of the perfect crystal, for its lattice, in the DFT code (1 atoms): 5 s on 16 vCPUs (AMD EPYC).", "RPBE single point, with a search for lower electronic states, in the DFT code, 2 runs (108 to 141 atoms): 339 to 572 s each on 16 vCPUs (AMD EPYC, Intel Xeon).", "RPBE single point, with a search for lower electronic states, in the DFT code, 2 runs (108 to 141 atoms): 22 to 77 s each on one H200.", "r²SCAN single point, with a search for lower electronic states, in the DFT code, in which at least one calculation stopped for want of memory (141 atoms): 1,140 s on 16 vCPUs (Intel Xeon 6975P-C).", "r²SCAN single point, with a search for lower electronic states, in the DFT code (141 atoms): 534 s on 32 vCPUs (AMD EPYC).", "r²SCAN relaxation, 3 runs (141 atoms): 563 to 3,007 s each on 16 vCPUs (AMD EPYC, Intel Xeon).", "r²SCAN single point, with a search for lower electronic states, in the DFT code, 4 runs (141 to 142 atoms): 46 to 158 s each on one H100.", "PBEsol single point, with a search for lower electronic states, in the DFT code, 3 runs (141 to 142 atoms): 23 to 82 s each on one H100.", "RPBE single point, with a search for lower electronic states, in the DFT code, 3 runs (141 to 142 atoms): 28 to 85 s each on one H100.", "r²SCAN relaxation, 7 runs (141 to 142 atoms): 38 to 92 s each on one H100."]}